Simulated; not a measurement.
{"property": "how strain changes a hop's barrier", "host": "polar orthorhombic HfO2", "formula": "HfO2", "defect": "an interstitial Be", "symbol": "Be_i", "method": "Plane-wave PAW DFT, in a supercell of 144 sites with one k-point away from Γ, Gaussian smearing of 0.01 eV and no symmetry, at 0 K and without vibrations, dispersion or spin–orbit coupling. The starts are the lowest form and the highest saddle of the lowest path for long-range travel that a search with elastic bands had found in r²SCAN, without strain and with an older build. r²SCAN relaxed the atoms to 0.005 eV/Å without strain, and to 0.01 at each strain of the series. The saddle, to twice those forces, came from a minimum-mode search that tested its curvature and order once but not its ends, and was mostly followed by relaxations across that mode and our own Newton steps along it. HSE06 and PBEsol each moved the atoms again, without strain. Each method has its own lattice and elastic constants, and its cutoff's middle is 570 eV in r²SCAN, 510 eV in HSE06 and 510 eV in PBEsol. Each relaxed cell was searched for lower electronic states. A strained one starts from the unstrained structure and magnetic order, so another form may come lower under strain. Dipoles come from the stress less the perfect supercell's, averaged over the defect's own symmetry. Charged formation energies have Kumagai and Oba's correction, with r²SCAN's static permittivity and its slope in the strain. Their dipoles take the band edge's own slope, in place of the program's estimated offset. A barrier is a plain difference of energies.", "known_error": "This kind missed its check against measurements. The main methods missed five measured migration volumes, all small, by 93% of their mean size on average. Only one was in a host with a gap, germanium, where r²SCAN has the right sign but over twice the size. No saddle's anisotropy was checked. A migration volume can depend on the supercell's size, mostly in oxides and Ge. In r²SCAN a larger supercell changed 13 of 77 migration volumes by over 10% and 0.5 Å³, with a median of 19% among those. Ten of them were among the 32 in oxides, and two among the five in Ge.", "definitions": "Strain and stress are positive in tension. The conventional cell's a lies along x and its b in the plane of x and y, and tensors are listed as xx, yy, zz, yz, xz and xy. The elastic dipole is minus the formation energy's slope in the strain, with the atoms' chemical potentials fixed. The relaxation volume is that energy's slope in the pressure, where 1 Å³ is 6.24 meV/GPa. It's the crystal's change of volume at a fixed number of sites. An atom's listed neighbours are only its nearest, and may leave out bonds that are over about a tenth longer. A charged defect's values depend on where its electrons go, and have the Fermi level tied to the valence band's top unless they name the conduction band. Where a strain splits either edge, dipoles and slopes take its mean. The barrier is the saddle's energy over the lowest form's, which needn't lie beside it, and leaves out the defect's formation. The migration dipole is the saddle's less the mean over the lowest form's orientations, and a positive migration volume means that pressure raises the barrier. Under biaxial strain the crystal is a film on the named plane with a free face, and under uniaxial stress a bar along the named direction with free sides, both by linear elasticity.", "notes": ["This charge needn't be the stable one at a given Fermi level.", "Without strain, one such path runs only along one line, or any equivalent one, and the search found none as low that spreads further."], "host_crystal": {"space_group": "Pca2_1", "a_b_c_Å": {"r²SCAN": [5.246, 5.03, 5.059], "HSE06": [5.245, 5.034, 5.061], "PBEsol": [5.228, 5.018, 5.042]}, "volume_per_atom_Å3": {"r²SCAN": 11.12, "HSE06": 11.14, "PBEsol": 11.02}, "bulk_modulus_GPa": {"r²SCAN": 223, "HSE06": 222, "PBEsol": 222}, "elastic_constants_in_r²SCAN_GPa": {"C11": 391, "C12": 149, "C13": 112, "C22": 419, "C23": 134, "C33": 411, "C44": 98, "C55": 94, "C66": 138}, "band_gap_eV": {"r²SCAN": 4.94, "HSE06": 6.09, "PBEsol": 4.34}, "gap_under_pressure_meV_per_GPa": {"r²SCAN": 11.1, "HSE06": 8.8, "PBEsol": 11.4}}, "lowest_form": {"charge": 2, "net_spin_μB": 0, "structure_in_r²SCAN": {"point_group_within_0.1_Å": "1", "in_words": "One Be lies between the sites, with 4 O at 1.55 to 1.71 Å. The host's other largest moves are O by 0.39 Å and Hf by 0.32 Å.", "nearest_atoms_Å": ["Be 0.00 0.00 0.00", "O 1.37 0.65 -0.32", "O -0.37 -1.18 -1.03", "O -1.05 1.23 -0.30", "O -0.49 -0.95 1.33", "Hf -2.34 -0.28 0.33"]}, "Bader_charges_and_volumes_in_r²SCAN": "Be +1.74 e and 1.3 Å³; the perfect host's Hf +2.74 e and 9.8 Å³; the perfect host's O -1.37 e and 11.8 Å³", "elastic_dipole_eV": {"r²SCAN": [14.1, -1.4, 4.3, 4.5, -2.1, -0.3], "HSE06": [14.4, -1.3, 4.8, 4.5, -2.5, -0.3], "PBEsol": [13.5, -1.6, 3.2, 4.1, -1.3, -0.3]}, "relaxation_volume_Å3": {"r²SCAN": 4.4, "HSE06": 4.8, "PBEsol": 3.7}, "relaxation_volume_with_the_Fermi_level_at_the_conduction_band_Å3": {"r²SCAN": 8.0, "HSE06": 7.6, "PBEsol": 7.4}}, "saddle": {"charge": 2, "net_spin_μB": 0, "structure_in_r²SCAN": {"point_group_within_0.1_Å": "1", "in_words": "One Be lies between the sites, with 3 O at 1.49 to 1.58 Å and 1 Hf at 2.31 Å. The host's other largest moves are O by 0.35 Å and Hf by 0.34 Å.", "nearest_atoms_Å": ["Be 0.00 0.00 0.00", "O 0.64 0.87 1.03", "O -0.09 -1.54 0.33", "O -0.62 0.73 -1.25", "Hf -1.82 -0.98 -1.01"]}, "Bader_charges_and_volumes_in_r²SCAN": "Be +1.73 e and 1.3 Å³", "elastic_dipole_eV": {"r²SCAN": [12.6, -1.1, 4.3, 1.1, 4.9, 3.7], "HSE06": [12.9, -1.1, 4.6, 1.0, 5.0, 3.7], "PBEsol": [11.8, -1.2, 3.1, 1.1, 4.8, 3.5]}, "relaxation_volume_Å3": {"r²SCAN": 4.1, "HSE06": 4.4, "PBEsol": 3.4}, "relaxation_volume_with_the_Fermi_level_at_the_conduction_band_Å3": {"r²SCAN": 7.6, "HSE06": 7.2, "PBEsol": 7.0}}, "hop": {"largest_moves_between_its_ends": "Be by (-1.1, -0.4, 1.9) Å", "barrier_eV": {"r²SCAN": 0.87, "HSE06": 0.9, "PBEsol": 0.83}, "migration_dipole_eV": {"r²SCAN": [-1.5, 0.3, 0.0, 1.1, 4.9, 3.7], "HSE06": [-1.5, 0.2, -0.2, 1.0, 5.0, 3.7], "PBEsol": [-1.7, 0.3, -0.1, 1.1, 4.8, 3.5]}, "migration_volume_Å3": {"r²SCAN": -0.3, "HSE06": -0.4, "PBEsol": -0.4}, "slopes_of_the_barrier": {"meV_per_%_of_biaxial_strain": {"(0 0 1)": {"r²SCAN": 12, "HSE06": 12, "PBEsol": 13}}, "meV_per_%_of_strain_under_uniaxial_stress": {"[1 0 0]": {"r²SCAN": 16, "HSE06": 15, "PBEsol": 18}}}, "classical_rates_with_an_assumed_prefactor_of_1e13_per_s": {"at_400_°C": {"log10_of_hops_per_s": {"r²SCAN": 6.5, "HSE06": 6.3, "PBEsol": 6.8}, "factor_at_1_GPa_of_pressure": {"r²SCAN": 1.0, "HSE06": 1.0, "PBEsol": 1.0}, "range_of_the_methods_in_decades": 0.5}}}, "agreement_of_the_methods": "Each of the defect's volumes and slopes has 3 methods. Of the 6 that aren't close to zero, they agree on every sign, and their range is a median 14% of the largest size.", "series_in_r²SCAN": {"hydrostatic_pressure": {"volume_change_%": [-1.5, 0.0, 1.5], "pressure_GPa": [3.49, 0.0, -3.19], "lowest_form": {"mean_distance_from_Be_to_its_4_nearest_O_Å": [1.625, 1.629, 1.633]}, "saddle": {"mean_distance_from_Be_to_its_3_nearest_O_Å": [1.548, 1.548, 1.548]}, "barrier_eV": [0.866, 0.872, 0.879]}, "biaxial_strain_on_(0 0 1)": {"strain_%": [-2.0, -1.0, 0.0, 1.0, 2.0], "stress_GPa": [-10.48, -5.03, 0.0, 4.53, 8.4], "volume_change_per_unit_strain": 1.4, "lowest_form": {"mean_distance_from_Be_to_its_4_nearest_O_Å": [1.617, 1.623, 1.629, 1.635, 1.641]}, "saddle": {"mean_distance_from_Be_to_its_3_nearest_O_Å": [1.543, 1.545, 1.548, 1.551, 1.553]}, "barrier_eV": [0.832, 0.857, 0.872, 0.88, 0.884]}, "uniaxial_stress_along_[1 0 0]": {"strain_%": [-1.0, 0.0, 1.0], "stress_GPa": [-3.38, 0.0, 3.15], "volume_change_per_unit_strain": 0.52, "lowest_form": {"mean_distance_from_Be_to_its_4_nearest_O_Å": [1.627, 1.629, 1.631]}, "saddle": {"mean_distance_from_Be_to_its_3_nearest_O_Å": [1.549, 1.548, 1.547]}, "barrier_eV": [0.855, 0.872, 0.888]}}, "run_times": ["r²SCAN relaxation and search for lower states of the perfect supercell, in the DFT code (144 atoms): 171 s on 16 vCPUs (AMD EPYC).", "r²SCAN relaxation and search for lower states, in the DFT code (145 atoms): 632 s on 16 vCPUs (Intel Xeon).", "r²SCAN relaxations and searches for lower states under strain of the perfect supercell, in the DFT code, 3 runs (144 atoms): 252 to 462 s each on 16 vCPUs (AMD EPYC).", "r²SCAN relaxations and searches for lower states under strain, in the DFT code (145 atoms): 4,336 s on 16 vCPUs (Intel Xeon).", "r²SCAN saddle search and search for lower states, in the DFT code (145 atoms): 507 s on 16 vCPUs (AMD EPYC).", "r²SCAN saddle searches and searches for lower states under strain, in the DFT code (145 atoms): 1,523 s on 16 vCPUs (AMD EPYC).", "HSE06 relaxation and search for lower states of the perfect supercell, in the DFT code (144 atoms): 43 s on one H200.", "HSE06 relaxation and search for lower states, in the DFT code (145 atoms): 1,908 s on 16 vCPUs (Intel Xeon).", "HSE06 saddle search and search for lower states, in the DFT code (145 atoms): 1,432 s on 16 vCPUs (AMD EPYC).", "PBEsol relaxation and search for lower states of the perfect supercell, in the DFT code (144 atoms): 105 s on 8 vCPUs (AMD EPYC).", "PBEsol relaxation and search for lower states, in the DFT code (145 atoms): 901 s on 8 vCPUs (Intel Xeon).", "PBEsol saddle search and search for lower states, in the DFT code (145 atoms): 1,118 s on 8 vCPUs (Intel Xeon)."]}